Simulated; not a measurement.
{"series": "A film of tetragonal (P4mm) BaTiO₃ (001), 17 cation planes thick, at the polar bulk's lattice, between Cr(001) electrodes", "what_changes": "the film's endings", "about": "These values are gathered from the members' own records, and the series may have further members that aren't given here. A pair of members is compared in the methods that have both. The methods disagree on it if two put it in opposite orders, each by more than any stated margin, and it's otherwise too close to tell if one is within that margin. Signs are counted likewise. A percentage is null where the mean size is within the margin. Agreement between methods doesn't show that they're right.", "quantities": [{"quantity": "the upward polarisation in the film's middle, as a share of the bulk's at the same strain, after relaxing from the upward state", "methods_and_checks": ["Each is a shorted, periodic stack at 0 K, relaxed in r²SCAN+rVV10 in VASP from one domain, with interfaces that the learned potential PET-MAD proposed. The other methods are single points on that structure. The electrodes are strained onto the film, by amounts and in cells that can differ between members. An alloy is one ordered arrangement. A stack with an electrode of pure Fe, Co or Ni has collinear spin, and any other has no spin, even if it's magnetic. The barriers' changes on switching also miss our mark. Eight are a mean of 0.7 eV (130%) from measured ones, which is worse than guessing no change. SrRuO₃'s screening length on BaTiO₃ is 2.1 and 3.4 times two measured ones. An electrode twice as thick moved two stacks' changes by 0.05 eV (14 and 10%). Faces of nearly the same energy can have very different barriers, and the search can miss a lower one. Between HfO₂, Hf₀.₅Zr₀.₅O₂ and ZrO₂ on one electrode, beyond the usual shift between those films, 30% of the barriers differed by over 0.25 eV (14% of their mean), and the worst by 2.5 eV, which can reverse the change on switching. So such a difference may come from the face that was found, and not from the film or electrode."], "members": [{"member": "ending in BaO", "note": "Polarised upwards: Its polar displacements reverse part of the way across, and point inwards on both sides, so its polarisation and field are only means over two opposed domains. It has doubts on a rough line-up. ", "r²SCAN+rVV10": -0.01}, {"member": "ending in TiO₂", "note": "It has doubts on the k-mesh and spin. ", "r²SCAN+rVV10": 0.72}]}]}